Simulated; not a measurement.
{"formula": "C14H9F5N2O2", "space_group": "P2_1", "property": "spin–orbit splittings at the band edges", "method": {"name": "r²SCAN with spin–orbit coupling", "program": "dft", "known_error": "In our tests on 11 semiconductors with no atom heavier than tellurium, r²SCAN's split-off energies were typically 5% under the measured ones (in Carrier and Wei, arXiv:cond-mat/0403409), while its gaps are usually too narrow, and its spin splittings have had only one test against measurement (Sakano et al., arXiv:1205.3005)."}, "notes": ["The bands, and so the gap, were made self-consistent with spin–orbit coupling, with no atom moved.", "Coordinates of k are in the reciprocal axes of the conventional cell.", "The remaining notes are on the crystal's structure and ground state.", "In a crystal of molecules, the gap in r²SCAN+rVV10 was typically 35 to 45% narrower than by G₀W₀ in our tests."], "values": {"r²SCAN_gap_without_the_coupling_eV": 4.06, "r²SCAN_gap_with_the_coupling_eV": 4.06, "valence_top_at": "near k = (0, 0.42, 0.5)", "conduction_bottom_at": "near k = (0.17, 0.5, 0)", "valence_spin_splitting_meV": 0, "conduction_spin_splitting_meV": 0}, "structure": {"cell": {"a": 7.205, "b": 5.932, "c": 14.503, "beta": 92.1}, "sites": [["C", "2a", 0.0691, 0, 0.2271], ["C", "2a", 0.1061, 0.149, 0.299], ["C", "2a", 0.1141, 0.0583, 0.1384], ["C", "2a", 0.1861, 0.3593, 0.285], ["C", "2a", 0.1966, 0.2646, 0.1223], ["C", "2a", 0.2268, 0.5249, 0.3613], ["C", "2a", 0.2319, 0.4115, 0.1949], ["C", "2a", 0.2805, 0.8933, 0.8534], ["C", "2a", 0.2909, 0.892, 0.7581], ["C", "2a", 0.3355, 0.7037, 0.904], ["C", "2a", 0.357, 0.7023, 0.7126], ["C", "2a", 0.3623, 0.7129, 0.6101], ["C", "2a", 0.4011, 0.5142, 0.859], ["C", "2a", 0.4128, 0.5127, 0.7635], ["H", "2a", 0.0287, 0.974, 0.5807], ["H", "2a", 0.1271, 0.6655, 0.4745], ["H", "2a", 0.229, 0.0413, 0.8882], ["H", "2a", 0.2504, 0.0381, 0.7174], ["H", "2a", 0.3265, 0.7031, 0.9784], ["H", "2a", 0.4433, 0.3664, 0.8983], ["H", "2a", 0.4635, 0.363, 0.7297], ["H", "2a", 0.448, 0.9508, 0.4006], ["H", "2a", 0.4813, 0.5827, 0.4975], ["O", "2a", 0.2621, 0.8496, 0.5658], ["O", "2a", 0.3751, 0.6312, 0.3628], ["N", "2a", 0.0987, 0.5495, 0.4241], ["N", "2a", 0.4784, 0.5756, 0.5674], ["F", "2a", 0.0106, 0.3018, 0.7574], ["F", "2a", 0.0634, 0.0816, 0.3835], ["F", "2a", 0.0797, 0.917, 0.0688], ["F", "2a", 0.2418, 0.3191, 0.0369], ["F", "2a", 0.3079, 0.6096, 0.1746]], "relaxed_in": "r²SCAN+rVV10", "starting_structure": "a measured one from the Crystallography Open Database"}, "ground_state": {"method": "r²SCAN+rVV10", "program": "dft", "energy_above_hull_meV_per_atom": 295, "magnetic_order": "none"}, "notes_on_the_results": {"notes": ["Without the coupling, neither edge is a threefold level that lies clear of the other bands, so no split-off energy is given.", "Spins at the valence edge: the band's two branches lie within 1 meV of each other. At the zone-boundary point k = (0, 0.5, 0.5) the level is fourfold, or nearly, so no one linear coefficient describes it.", "Spins at the conduction edge: the band's two branches lie within 1 meV of each other. At the zone-boundary point k = (0, 0.5, 0) the level is fourfold, or nearly, so no one linear coefficient describes it.", "The remaining notes are on the crystal's structure and ground state.", "Its volume ends 5% smaller than in the measured structure from which it began. The calculation leaves out thermal and zero-point expansion."]}, "run_times": {"this_property": ["r²SCAN single point, 2 runs (64 atoms): 16 s (18 k-points) and 28 s (64 k-points) on 16 vCPUs (AMD EPYC).", "r²SCAN single point with band energies, 3 runs (64 atoms, 18 k-points): from 19 s (bands at 15 k-points) to 32 s (bands at 36 k-points) on 16 vCPUs (AMD EPYC), summing to 83 s.", "r²SCAN+SOC single point with band energies (64 atoms, 18 k-points, with a search for the band edges over many further k-points): 2.9 min on 16 vCPUs (AMD EPYC).", "Together these used 80 vCPU-minutes."]}}